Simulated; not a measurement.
{"formula": "Ti2Ta2Pt", "space_group": "I4/mmm", "property": "relaxed structure and formation energy", "method": {"name": "r²SCAN", "program": "dft", "known_error": "On alloys and other crystals with few anions or none in our tests, it missed measured formation enthalpies by 0.05 eV per atom and volumes by 1.5% on average. Its competing phases and elements may have used any of our builds. Put on one zero, their energies agreed within 0.13 meV per atom in nine of ten, but about one magnetic run in fifty ended in another state."}, "notes": ["A learned potential took the relaxation's first steps, and DFT finished it. No distortion of lower symmetry was looked for, except any that an order of spins or orbitals brings, so the crystal may be unstable against one.", "The values with spin–orbit coupling rest on a further run, with no atom moved. All the others leave it out.", "The hull is built from a list of measured and predicted phases of these elements, in the same method. Most of those were relaxed by a learned potential and then loosely by DFT, which in a few left the potential's cell as it was.", "In our tests the cohesive energies of 22 transition metals missed by 0.4 eV per atom on average, and a compound carries its elements' errors in proportion.", "The states at the Fermi level are averaged over about 0.1 eV.", "The formation energy is relative to ω-Ti (lower in r²SCAN than its usual form), bcc Ta and fcc Pt.", "Our list of phases has no other structure of this formula, so none was compared."], "structure": {"cell": {"a": 3.228, "c": 16.019}, "sites": [["Ti", "4e", 0, 0, 0.4034], ["Ta", "4e", 0, 0, 0.1993], ["Pt", "2a", 0, 0, 0]], "relaxed_in": "r²SCAN", "before_relaxation": {"source": "a calculated one from the Alexandria database", "space_group": "I4/mmm", "cell": {"a": 3.239, "c": 16.096}, "sites": [["Ti", "4e", 0, 0, 0.4032], ["Ta", "4e", 0, 0, 0.1992], ["Pt", "2a", 0, 0, 0]]}}, "values": {"formation_energy_eV_per_atom": -0.454, "energy_above_hull_meV_per_atom": 65, "cohesive_energy_eV_per_atom": 6.65, "band_gap_eV": 0.0, "states_at_fermi_level_per_eV_per_atom": 0.81, "unenhanced_sommerfeld_coefficient_mJ_per_K2_per_mol_of_atoms": 1.91, "density_g_per_cm3": 12.99, "volume_Å3_per_atom": 16.69, "magnetic_order": "none", "formation_energy_with_spin_orbit_eV_per_atom": -0.455, "band_gap_with_spin_orbit_eV": 0.0, "states_at_fermi_level_with_spin_orbit_per_eV_per_atom": 0.79, "dimensions_of_bonding": 3, "is_polar": false, "nearest_neighbours_Å": {"Ti–Pt": 2.76, "Ta–Ta": 2.8}, "neighbours": {"Ti": "4 Pt at 2.76 Å, 5 Ta (4 at 2.81 and 1 at 3.27 Å) and 5 Ti (1 at 3.09 and 4 at 3.23 Å)", "Ta": "8 Ta (4 at 2.80 and 4 at 3.23 Å), 5 Ti (4 at 2.81 and 1 at 3.27 Å) and 1 Pt at 3.19 Å", "Pt": "8 Ti at 2.76 Å, 2 Ta at 3.19 Å and 4 Pt at 3.23 Å"}, "lowest_mixture_of_other_formulas": [{"formula": "Ti3Ta3Pt2", "space_group": "R32", "share_of_atoms": 0.533, "formation_energy_eV_per_atom": -0.622, "structure_is_from": "OQMD"}, {"formula": "Ti3Pt", "space_group": "Pm-3n", "share_of_atoms": 0.267, "formation_energy_eV_per_atom": -0.694, "structure_is_from": "the Materials Project"}, {"formula": "Ta", "space_group": "P-42_1m", "share_of_atoms": 0.2, "formation_energy_eV_per_atom": -0.01, "lies_below_the_elements_reference": true, "structure_is_from": "the Materials Project"}], "energy_above_that_mixture_meV_per_atom": 65}, "notes_on_the_results": {"notes": ["No lower state came from starting with parallel or opposed spins."]}, "run_times": {"relaxation_and_ground_state": ["The learned potential PET-MAD, first guess at the structure, which DFT may not use (5 atoms): 16 s on 4 vCPUs (AMD EPYC).", "r²SCAN single point, 11 runs: from 7 s (5 atoms, 512 k-points, light settings) to 26 s (10 atoms, 256 k-points, spin-polarised, light settings) on 4 vCPUs (AMD EPYC), summing to 2.3 min.", "r²SCAN single point (10 atoms, 288 k-points, spin-polarised, light settings): 12 s on 16 vCPUs (AMD EPYC).", "r²SCAN relaxation, 2 runs (5 atoms): 16 s (512 k-points, 7 steps) and 16 s (1,125 k-points, 4 steps) on 4 vCPUs (AMD EPYC).", "r²SCAN single point with band energies (5 atoms, 576 k-points, bands at 255 k-points): 12 s on 4 vCPUs (AMD EPYC).", "r²SCAN single point with density of states (5 atoms, 243 k-points, 1,944-point k-mesh for the density of states): 10 s on 4 vCPUs (AMD EPYC).", "r²SCAN+SOC single point with density of states (5 atoms, 243 k-points, 1,944-point k-mesh for the density of states): 9 s on 16 vCPUs (AMD EPYC).", "Together these used 20 vCPU-minutes."]}}